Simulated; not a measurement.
{"formula": "Rb(NH3)2Cl", "space_group": "Ibam", "property": "electric field gradients and quadrupole couplings", "method": {"name": "r²SCAN+rVV10", "program": "dft", "known_error": "In our tests on 74 crystals, 83 quadrupole couplings of various elements lay typically 10% from the measured ones, and within 25% four times in five, though small ones can be far off."}, "notes": ["The gradients are for atoms at rest. Vzz is the tensor's principal value of largest size. A coupling is the size of eQVzz/h, for the isotope's tabulated quadrupole moment Q (Stone, IAEA, INDC(NDS)-0833, 2021). A site's number counts its element's sites in the structure's order.", "Our tests had no ²H, and no ¹⁴N in a molecule. Where water or a CH₃, NH₃ or NH₄ group turns, a measured coupling is an average, and can be far smaller.", "The remaining notes are on the crystal's structure and ground state.", "The gap in r²SCAN+rVV10 is typically 20 to 30% too narrow, by our tests."], "values": {"sites": {"Rb": {"Vzz_1e21_V_per_m2": -3.47, "asymmetry": 0.02, "isotope": "87Rb", "quadrupole_coupling_size_MHz": 11.2, "highest_NQR_line_MHz": 5.61}, "N": {"Vzz_1e21_V_per_m2": -7.47, "asymmetry": 0.01, "isotope": "14N", "quadrupole_coupling_size_MHz": 3.69, "highest_NQR_line_MHz": 2.78}, "H1": {"Vzz_1e21_V_per_m2": 3.67, "asymmetry": 0.11, "isotope": "2H", "quadrupole_coupling_size_MHz": 0.254, "highest_NQR_line_MHz": 0.197}, "H2": {"Vzz_1e21_V_per_m2": 3.48, "asymmetry": 0.11, "isotope": "2H", "quadrupole_coupling_size_MHz": 0.24, "highest_NQR_line_MHz": 0.187}, "Cl": {"Vzz_1e21_V_per_m2": -1.59, "asymmetry": 0.19, "Vzz_axis": "along c", "isotope": "35Cl", "quadrupole_coupling_size_MHz": 3.14, "highest_NQR_line_MHz": 1.58}}}, "structure": {"cell": {"a": 6.947, "b": 7.029, "c": 9.691}, "sites": [["Rb", "4a", 0, 0, 0.25], ["N", "8j", 0.1885, 0.2181, 0], ["H", "8j", 0.1716, 0.6762, 0], ["H", "16k", 0.1708, 0.3066, 0.0824], ["Cl", "4b", 0.5, 0, 0.25]], "relaxed_in": "r²SCAN+rVV10", "starting_structure": "a calculated one from the Alexandria database"}, "ground_state": {"method": "r²SCAN+rVV10", "program": "dft", "energy_above_hull_meV_per_atom": 15, "magnetic_order": "none"}, "notes_on_the_results": {"notes": ["By Löwdin's projections, Cl's p orbital along the axis of Vzz holds 1.91 electrons, and the two across it 1.91 each on average. These counts move charge from anions to cations, so they compare only between sites with like neighbours, and to about 0.03 electron. In our tests an imbalance of under 0.2 electron followed the gradient poorly.", "The remaining notes are on the crystal's structure and ground state.", "The crystal's relaxation began in space group C2/c with 20 atoms in the primitive cell, and ended within 0.03 Å of the higher symmetry of space group Ibam.", "The crystal's strongest bonds, judged by their lengths, formed chains before its relaxation, and now form a three-dimensional network."]}, "run_times": {"this_property": ["r²SCAN+rVV10 single point with electric field gradients (20 atoms, 192 k-points): 5 s on 16 vCPUs (Intel Xeon).", "r²SCAN+rVV10 single point (20 atoms, 192 k-points): 9 s on 16 vCPUs (Intel Xeon).", "Together these used 3.7 vCPU-minutes."]}}